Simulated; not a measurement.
{"formula": "SrIn2Sn", "space_group": "P2_1/m", "property": "relaxed structure and formation energy", "method": {"name": "r²SCAN", "program": "dft", "known_error": "On alloys and other crystals with few anions or none in our tests, it missed measured formation enthalpies by 0.05 eV per atom and volumes by 1.5% on average. Its competing phases and elements may have used any of our builds. Put on one zero, their energies agreed within 0.13 meV per atom in nine of ten, but about one magnetic run in fifty ended in another state."}, "notes": ["The values with spin–orbit coupling rest on a further run, with no atom moved. All the others leave it out.", "The hull is built from a list of measured and predicted phases of these elements, in the same method. Most of those were relaxed by a learned potential and then loosely by DFT, which in a few left the potential's cell as it was.", "The states at the Fermi level are averaged over about 0.1 eV.", "A label such as In1 counts that element's sites, in the structure's order.", "The formation energy is relative to fcc Sr (ferromagnetic in r²SCAN, unlike the real metal; the moments lower that metal by about 8 meV per Sr atom), tetragonal In and grey Sn.", "r²SCAN puts grey tin, the reference for Sn, about 0.1 eV per atom too far below white tin, the metal (against the real difference in Mehl et al., arXiv:2010.07168). So a metal's formation energy can be about 0.1 eV too high for each Sn atom, as our fit to measured intermetallics also finds, with a wide scatter. That changes its energy above the hull only where elemental Sn is a competing phase."], "structure": {"cell": {"a": 5.102, "b": 4.882, "c": 10.229, "beta": 101.76}, "sites": [["Sr", "2e", 0.1009, 0.25, 0.2076], ["In", "2e", 0.5686, 0.25, 0.9448], ["In", "2e", 0.7423, 0.25, 0.505], ["Sn", "2e", 0.3142, 0.25, 0.6666]], "relaxed_in": "r²SCAN", "before_relaxation": {"source": "a calculated one from the Alexandria database", "space_group": "P2_1/m", "cell": {"a": 4.971, "b": 4.993, "c": 10.353, "beta": 100.72}, "sites": [["Sr", "2e", 0.1172, 0.25, 0.2184], ["In", "2e", 0.5933, 0.25, 0.9498], ["In", "2e", 0.7408, 0.25, 0.4999], ["Sn", "2e", 0.3145, 0.25, 0.6737]]}}, "values": {"formation_energy_eV_per_atom": -0.415, "energy_above_hull_meV_per_atom": 71, "cohesive_energy_eV_per_atom": 2.88, "band_gap_eV": 0.0, "states_at_fermi_level_per_eV_per_atom": 0.29, "unenhanced_sommerfeld_coefficient_mJ_per_K2_per_mol_of_atoms": 0.68, "density_g_per_cm3": 5.8, "volume_Å3_per_atom": 31.18, "magnetic_order": "none", "formation_energy_with_spin_orbit_eV_per_atom": -0.419, "band_gap_with_spin_orbit_eV": 0.0, "states_at_fermi_level_with_spin_orbit_per_eV_per_atom": 0.29, "dimensions_of_bonding": 3, "is_polar": false, "nearest_neighbours_Å": {"In–In": 2.84, "In–Sn": 2.88, "Sr–In": 3.41}, "neighbours": {"Sr": "8 In at 3.41 to 3.99 Å and 4 Sn (2 at 3.63 and 2 at 3.87 Å) [1 more Sn at 4.60 Å]", "In1": "2 In at 2.84 Å, 1 Sn at 2.88 Å and 4 Sr (1 at 3.41, 2 at 3.51 and 1 at 3.94 Å)", "In2": "4 Sn (2 at 2.99, 1 at 3.00 and 1 at 3.05 Å), 4 In (2 at 3.46 and 2 at 3.60 Å) and 4 Sr (2 at 3.78, 1 at 3.86 and 1 at 3.99 Å)", "Sn": "5 In at 2.88 to 3.05 Å and 4 Sr (2 at 3.63 and 2 at 3.87 Å) [1 more Sr at 4.60 Å]"}, "lowest_mixture_of_other_formulas": [{"formula": "SrInSn", "space_group": "P6_3/mmc", "share_of_atoms": 0.5, "formation_energy_eV_per_atom": -0.633, "structure_is_by_analogy": true}, {"formula": "SrIn4", "space_group": "I4/mmm", "share_of_atoms": 0.417, "formation_energy_eV_per_atom": -0.407, "structure_is_from": "the Materials Project"}, {"formula": "Sn", "share_of_atoms": 0.083}], "energy_above_that_mixture_meV_per_atom": 71}, "notes_on_the_results": {"notes": ["DFT reaches this structure both by itself and after a learned potential has taken the relaxation's first steps. No distortion of lower symmetry was looked for, except any that an order of spins or orbitals brings, so the crystal may be unstable against one.", "Another structure of this formula, one from Alexandria in space group P4/mmm, lies 21 meV per atom above the crystal.", "No moments survive from a start with parallel spins.", "It has no gap, as the valence and conduction bands overlap, by at least 0.61 eV.", "With spin–orbit coupling it has no gap, as the valence and conduction bands overlap by at least 0.58 eV. Without it there is none, as they overlap by at least 0.61 eV. The two overlaps come from different k-points, so a change in them needn't all be the coupling's."]}, "run_times": {"relaxation_and_ground_state": ["The learned potential PET-MAD, first guess at the structure, which DFT may not use (8 atoms): 13 s on 4 vCPUs (AMD EPYC).", "r²SCAN single point, 4 runs (8 atoms): from 10 s (140 k-points, light settings) to 20 s (140 k-points, spin-polarised, light settings) on 4 vCPUs (AMD EPYC), summing to 55 s.", "r²SCAN single point (8 atoms, 360 k-points): 11 s on 16 vCPUs (AMD EPYC).", "r²SCAN relaxation, 2 runs (8 atoms): 11 s (72 k-points, 7 steps) and 18 s (168 k-points, 8 steps) on 16 vCPUs (AMD EPYC).", "r²SCAN single point with band energies (8 atoms, 180 k-points, bands at 254 k-points): 14 s on 16 vCPUs (AMD EPYC).", "r²SCAN single point with band energies, 2 runs (8 atoms, 180 k-points): 17 s (bands at 15 k-points) and 24 s (bands at 45 k-points) on 4 vCPUs (AMD EPYC).", "r²SCAN single point with density of states (8 atoms, 80 k-points, 640-point k-mesh for the density of states): 11 s on 16 vCPUs (AMD EPYC).", "r²SCAN+SOC single point with density of states (8 atoms, 80 k-points, 640-point k-mesh for the density of states): 35 s on 16 vCPUs (AMD EPYC).", "r²SCAN+SOC single point with band energies (8 atoms, 80 k-points, bands at 15 k-points): 10 s on 16 vCPUs (AMD EPYC).", "Together these used 37 vCPU-minutes."]}}